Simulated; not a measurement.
{"material": "A free film of anatase (I4₁/amd) TiO2 with (101) faces, 6 layers of cations thick, in a 2×1 cell, at its crystal's own lattice, bare, doped with 1 × (1 Ta for Ti and 1 N for O) in the cell", "series": ["A free film of anatase (I4₁/amd) TiO2 with (101) faces, 6 layers of cations thick, in a 2×1 cell, at its crystal's own lattice, bare, doped with 1 × (a dopant's neutral group) in the cell. What changes is the dopant.", "A free film of TiO2, 6 layers of cations thick, with 4 in each, at its crystal's own lattice, doped with 1 × (1 Ta for Ti and 1 N for O) in the cell. What changes is the phase and its face."], "method": "Plane-wave PAW DFT in VASP 6.6.1, with static nuclei and a 600 eV cutoff, on a neutral periodic film of Ti23TaO47N with 14 Å of vacuum and a dipole correction. It was cut from the crystal's r²SCAN+rVV10 structure (indexed on a cell of 3.775, 3.775 and 9.530 Å at 90.0°, 90.0° and 90.0°), with a face of 7.549 × 5.462 Å at 69.8°. Energies are on a 1×3 k-mesh that is shifted off Γ. Levels are on a 2×2 one with Γ, which can miss a band's edge, and so are HSE06's energies, as differences from r²SCAN+rVV10's. One-shot HSE06 is HSE06's energy and levels on r²SCAN+rVV10's orbitals, without self-consistency. There is no vibrational energy, substrate or electrode. The cell has 24 cation sites, 4 in each layer, so the dopants aren't dilute. At each depth the learned potential PET-MAD, with an electrostatic term of ours, searched their sites and surroundings, from the undoped film's r²SCAN+rVV10 structure. The dopants stay in the named layers of cations, or for an anion beside them, and anything that only balances their charge may lie about a layer further. The middle is only 2 layers under a face's, so it isn't the bulk. It is both central layers, which dopants may share, so the sign of the vacuum's step there can depend on which the search took. r²SCAN+rVV10 relaxed the lowest few, with every atom free and steps from PET-MAD, and the other functionals' values are single points on the lowest that keeps the phase, or failing that the lowest. For the solution energy the undoped film takes up 1 cation of monoclinic TaON and gives off 1 cation of rutile TiO2. By our own mark, a doped film keeps its phase if the bonds of the half of its cations that lie furthest from the dopants are, as vectors, within 0.16 Å of the undoped film's on average.", "known_errors": ["r²SCAN+rVV10's segregation energies, against 4 estimated from annealed surfaces (Y in ZrO2 and Al2O3, Ca in MgO and Mg in Al2O3): 143% off on average (our mark is 50%), and 3 are too large in size; 4 of 4 have the right sign. This missed our marks. Their trends across dopants, and the solution energies, are unchecked.", "The crystals' ionisation energies in HSE06, one-shot or self-consistent, against 9 from photoemission on oxides and GaN: 7% off on average (our mark is 10%), and 3 are too large in size; the changes between them are 71% off (mark 50%), and 24 of 27 go the right way. This missed our marks.", "A search with twice the effort, from another seed, found a lower form, by over 0.05 eV a cell, in 3 of 35 of the dopants' depths that keep their phase. The largest gain was 1.05 eV a cell, or 70% of their mean solution energy.", "In PBEsol, Quantum ESPRESSO's energies for each area differ from VASP's by 1.1% on average, in 82 of our bare films.", "On average over the 83 of our bare TiO2 films that had both, one-shot HSE06 differs from self-consistent HSE06 by 1.2% in the energy for each area, -0.04 eV (-0.4%) in the ionisation energy and +0.40 eV (+10.1%) in the gap.", "All these functionals put the anatase, brookite and α-PbO₂-type crystals under rutile, but calorimetry has the first two 27 and 7 meV per cation over it (Ranade et al., 2002), so comparisons of TiO2's phases are biased against rutile.", "A dopant's own empty level may be further off. One-shot gaps are wider than self-consistent ones by 10% in TiO2, 32% in CeO2, and within 5% of them in our other compounds that had both.", "A doped film often has several nearly tied forms, and which is lowest can change the vacuum's step by 1 eV, or as much as its whole size."], "thickness_at_the_crystal's_density_nm": 2.11, "segregation_energy_eV_per_Ta": {"about": "The film's energy with the dopants there, over that with them in its middle.", "in the top layer": {"r²SCAN+rVV10": -0.286, "r²SCAN": -0.289, "PBEsol": -0.276, "LDA": -0.325, "one-shot HSE06": -0.322, "methods_agree_on_the_sign": "yes"}, "in the second layer": {"r²SCAN+rVV10": -0.143, "r²SCAN": -0.153, "PBEsol": -0.122, "LDA": -0.107, "one-shot HSE06": -0.155, "methods_agree_on_the_sign": "yes"}}, "about_the_edges": "Against the vacuum beside each face. The film's own edges are its last filled and first empty levels, wherever in the film they lie.", "the_undoped_film's_own_edges_eV": {"r²SCAN+rVV10": {"top": {"ionisation_energy": 7.69, "electron_affinity": 5.09}, "bottom": {"ionisation_energy": 7.7, "electron_affinity": 5.1}, "gap": 2.6}, "one-shot HSE06": {"top": {"ionisation_energy": 8.38, "electron_affinity": 4.27}, "bottom": {"ionisation_energy": 8.39, "electron_affinity": 4.28}, "gap": 4.11}}, "about_the_sites": "Coordinations are Hoppe's effective ones, with their weighted bond lengths, and charges are Bader's.", "with_the_dopants": {"in the top layer": {"search": "PET-MAD relaxed 572 starts, of which 0 left the phase, and r²SCAN+rVV10 relaxed 3. The others ended +0.14 and +0.17 eV from this one.", "r²SCAN+rVV10_change_in_the_bonds_far_from_them_A": 0.01, "that_change_in_each_layer_from_the_top_A": [0.07, 0.05, 0.02, 0.01, 0.01, 0.0], "solution_energy_eV_per_Ta": {"r²SCAN+rVV10": 0.233, "r²SCAN": 0.183, "PBEsol": 0.292, "LDA": 0.28, "one-shot HSE06": 0.173, "methods_agree_on_the_sign": "yes"}, "change_from_the_undoped_film_in_the_top's_vacuum_over_the_bottom's_eV": {"r²SCAN+rVV10": -0.08, "r²SCAN": -0.08, "PBEsol": -0.08, "LDA": -0.07}, "the_film's_own_edges_eV": {"r²SCAN+rVV10": {"top": {"ionisation_energy": 7.46, "electron_affinity": 4.99}, "bottom": {"ionisation_energy": 7.55, "electron_affinity": 5.08}, "gap": 2.47}, "one-shot HSE06": {"top": {"ionisation_energy": 8.0, "electron_affinity": 4.18}, "bottom": {"ionisation_energy": 8.09, "electron_affinity": 4.27}, "gap": 3.81}}, "r²SCAN+rVV10_sites": [{"what": "Ta", "depth_under_the_top_layer_A": 0.35, "coordination": 5.8, "bond_A": 1.987, "bader_charge_e": 2.87}, {"what": "N", "depth_under_the_top_layer_A": 1.21, "distances_to_those_before_A": [2.03], "as": "1 N on 3 cations at 1.92 Å, -1.38 e"}]}, "in the second layer": {"search": "PET-MAD relaxed 572 starts, of which 0 left the phase, and r²SCAN+rVV10 relaxed 3. The others ended +0.04 and +0.09 eV from this one.", "r²SCAN+rVV10_change_in_the_bonds_far_from_them_A": 0.0, "that_change_in_each_layer_from_the_top_A": [0.07, 0.1, 0.02, 0.01, 0.0, 0.0], "solution_energy_eV_per_Ta": {"r²SCAN+rVV10": 0.377, "r²SCAN": 0.319, "PBEsol": 0.447, "LDA": 0.498, "one-shot HSE06": 0.34, "methods_agree_on_the_sign": "yes"}, "change_from_the_undoped_film_in_the_top's_vacuum_over_the_bottom's_eV": {"r²SCAN+rVV10": 0.3, "r²SCAN": 0.3, "PBEsol": 0.25, "LDA": 0.25}, "the_film's_own_edges_eV": {"r²SCAN+rVV10": {"top": {"ionisation_energy": 7.7, "electron_affinity": 5.34}, "bottom": {"ionisation_energy": 7.42, "electron_affinity": 5.05}, "gap": 2.37}, "one-shot HSE06": {"top": {"ionisation_energy": 8.24, "electron_affinity": 4.53}, "bottom": {"ionisation_energy": 7.96, "electron_affinity": 4.25}, "gap": 3.71}}, "r²SCAN+rVV10_sites": [{"what": "Ta", "depth_under_the_top_layer_A": 3.08, "coordination": 5.8, "bond_A": 1.977, "bader_charge_e": 2.9}, {"what": "N", "depth_under_the_top_layer_A": 1.21, "distances_to_those_before_A": [1.92], "as": "1 N on 3 cations at 1.92 Å, -1.40 e"}]}, "in the middle": {"search": "PET-MAD relaxed 572 starts, of which 0 left the phase, and r²SCAN+rVV10 relaxed 3. The others ended +0.02 and +0.05 eV from this one.", "r²SCAN+rVV10_change_in_the_bonds_far_from_them_A": 0.01, "that_change_in_each_layer_from_the_top_A": [0.0, 0.02, 0.07, 0.04, 0.02, 0.01], "solution_energy_eV_per_Ta": {"r²SCAN+rVV10": 0.52, "r²SCAN": 0.472, "PBEsol": 0.569, "LDA": 0.605, "one-shot HSE06": 0.495, "methods_agree_on_the_sign": "yes"}, "change_from_the_undoped_film_in_the_top's_vacuum_over_the_bottom's_eV": {"r²SCAN+rVV10": 0.0, "r²SCAN": 0.0, "PBEsol": 0.01, "LDA": 0.01}, "the_film's_own_edges_eV": {"r²SCAN+rVV10": {"top": {"ionisation_energy": 7.33, "electron_affinity": 5.08}, "bottom": {"ionisation_energy": 7.34, "electron_affinity": 5.08}, "gap": 2.26}, "one-shot HSE06": {"top": {"ionisation_energy": 7.85, "electron_affinity": 4.28}, "bottom": {"ionisation_energy": 7.86, "electron_affinity": 4.29}, "gap": 3.57}}, "r²SCAN+rVV10_sites": [{"what": "Ta", "depth_under_the_top_layer_A": 7.51, "coordination": 5.9, "bond_A": 1.978, "bader_charge_e": 2.88}, {"what": "N", "depth_under_the_top_layer_A": 8.27, "distances_to_those_before_A": [1.97], "as": "1 N on 3 cations at 1.93 Å, -1.40 e"}]}}, "r²SCAN+rVV10_structure_with_the_dopants_in_the_top_layer": {"cell_A": [[7.549, 0.0, 0.0], [1.887, 5.125, 0.0], [0.0, 0.0, 33.9]], "fractional_positions": {"O": "0.1746 0.2979 0.7938; 0.6748 0.3042 0.7914; 0.0252 0.8836 0.7739; 0.5333 0.8806 0.7733; 0.3516 0.6001 0.7509; 0.8472 0.6037 0.7489; 0.7091 0.1648 0.7218; 0.1020 0.6032 0.6892; 0.5982 0.5973 0.6891; 0.4577 0.1733 0.6613; 0.9548 0.1762 0.6611; 0.7799 0.8813 0.6458; 0.2788 0.8839 0.6447; 0.1348 0.4605 0.6188; 0.6356 0.4567 0.6187; 0.5308 0.8828 0.5850; 0.0269 0.8855 0.5849; 0.3863 0.4550 0.5586; 0.8858 0.4554 0.5585; 0.2084 0.1659 0.5421; 0.7081 0.1668 0.5416; 0.0658 0.7380 0.5155; 0.5649 0.7378 0.5154; 0.4586 0.1634 0.4816; 0.9592 0.1637 0.4816; 0.8160 0.7350 0.4552; 0.3162 0.7348 0.4551; 0.6385 0.4456 0.4385; 0.1384 0.4457 0.4385; 0.9950 0.0189 0.4120; 0.4952 0.0188 0.4120; 0.8883 0.4461 0.3785; 0.3884 0.4459 0.3785; 0.2449 0.0199 0.3517; 0.7448 0.0201 0.3517; 0.0676 0.7287 0.3355; 0.5677 0.7288 0.3355; 0.9229 0.3081 0.3082; 0.4228 0.3081 0.3082; 0.8133 0.7465 0.2762; 0.3133 0.7464 0.2761; 0.6718 0.3124 0.2477; 0.1718 0.3123 0.2477; 0.9926 0.0292 0.2254; 0.4926 0.0292 0.2254; 0.8456 0.6172 0.2063; 0.3456 0.6173 0.2062", "Ti": "0.2550 0.9831 0.7681; 0.7512 0.9911 0.7671; 0.6185 0.5283 0.7486; 0.1890 0.2406 0.6660; 0.6873 0.2534 0.6642; 0.5480 0.8113 0.6424; 0.0470 0.8088 0.6412; 0.1176 0.5275 0.5625; 0.6174 0.5307 0.5616; 0.4768 0.0928 0.5385; 0.9766 0.0919 0.5381; 0.0478 0.8075 0.4587; 0.5477 0.8088 0.4583; 0.4073 0.3702 0.4354; 0.9074 0.3697 0.4353; 0.9768 0.0922 0.3544; 0.4768 0.0928 0.3542; 0.3374 0.6497 0.3331; 0.8375 0.6493 0.3331; 0.9031 0.3872 0.2480; 0.4031 0.3873 0.2480; 0.2676 0.9293 0.2317; 0.7676 0.9292 0.2317", "Ta": "0.1209 0.5149 0.7476", "N": "0.2101 0.1568 0.7222"}}, "run_times": ["a crystal's r²SCAN+rVV10 relaxation in VASP, with steps from PET-MAD, 2 runs (6 atoms): 218 to 370 s each on 8 vCPUs (AMD EPYC, Intel Xeon).", "a search of the faces with the learned potential PET-MAD, 4 runs (36 to 72 atoms): 168 to 471 s each on 16 vCPUs (AMD EPYC, Intel Xeon).", "a film's r²SCAN+rVV10 relaxation in VASP, with steps from PET-MAD (36 atoms): 1,035 s on 16 vCPUs (AMD EPYC).", "a film's r²SCAN+rVV10 relaxation in VASP, with steps from PET-MAD, 10 runs (72 atoms): 1,139 to 3,400 s each on 32 vCPUs (AMD EPYC, Intel Xeon).", "a search of the dopants' sites with the learned potential PET-MAD, 12 runs (72 atoms): 159 to 294 s each on 32 vCPUs (AMD EPYC, Intel Xeon).", "a film's single points in VASP, in r²SCAN+rVV10, r²SCAN, PBEsol and the LDA, with Bader's charges by critic2, 4 runs (72 atoms): 2,051 to 3,297 s each on 32 vCPUs (AMD EPYC, Intel Xeon).", "a film's one-shot HSE06 single point in VASP, after one in r²SCAN+rVV10, 4 runs (72 atoms): 1,336 to 2,195 s each on 32 vCPUs (AMD EPYC, Intel Xeon).", "a crystal's single points in VASP, in r²SCAN+rVV10, r²SCAN, PBEsol and the LDA, with Bader's charges by critic2, 2 runs (6 to 12 atoms): 170 to 192 s each on 8 vCPUs (AMD EPYC).", "a crystal's one-shot HSE06 single point in VASP, after one in r²SCAN+rVV10, 3 runs (6 to 12 atoms): 145 to 351 s each on 8 vCPUs (AMD EPYC, Intel Xeon).", "a crystal's r²SCAN+rVV10 relaxation in VASP, with steps from PET-MAD (12 atoms): 356 s on 16 vCPUs (Intel Xeon).", "a crystal's single points in VASP, in r²SCAN+rVV10, r²SCAN, PBEsol and the LDA, with Bader's charges by critic2 (12 atoms): 302 s on 16 vCPUs (AMD EPYC)."]}